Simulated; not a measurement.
{"formula": "YZn11Ge", "space_group": "C2/m", "property": "Bader charges", "method": {"name": "r²SCAN, with Bader's analysis of the density", "program": "our DFT code", "known_error": "In our tests on over 100 crystals, our DFT code's and VASP's mean charges of an element differed by 0.01 e in the median, and by about 0.3 e at most, in perchlorates, where our DFT code's match a calculation with all the electrons."}, "notes": ["Sites are numbered by element in the order of the structure's list, and are given only where an element's atoms differ by 0.05 e or more.", "A Bader charge is not an oxidation state: in a salt it's usually smaller, and in an alloy it also counts how the atoms share the space.", "Our own script averages the atoms' charges, and gives any maximum of the density on a bond between two like atoms of a non-metal or metalloid to those atoms.", "Electrons between the atoms, as in an electride, count as an atom's unless the density has a maximum there."], "values": {"mean_charges_e": {"Y": 1.61, "Zn": -0.09, "Ge": -0.6}, "charges_of_unlike_sites_e": {"Zn1": -0.1, "Zn2": -0.14, "Zn3": -0.11, "Zn4": -0.05}, "mean_basin_volumes_Å3": {"Y": 16.5, "Zn": 15.1, "Ge": 19.4}}, "structure": {"cell": {"a": 5.295, "b": 12.409, "c": 6.684, "beta": 112.96}, "sites": [["Y", "2a", 0, 0, 0], ["Zn", "2d", 0, 0.5, 0.5], ["Zn", "4e", 0.25, 0.25, 0], ["Zn", "8j", 0.0992, 0.39, 0.2148], ["Zn", "8j", 0.1988, 0.1805, 0.3537], ["Ge", "2c", 0, 0, 0.5]], "relaxed_in": "r²SCAN", "starting_structure": "a calculated one from the Alexandria database"}, "ground_state": {"method": "r²SCAN", "program": "our DFT code", "energy_above_hull_meV_per_atom": 75, "magnetic_order": "none"}, "run_times": {"this_property": ["Our DFT code, r²SCAN single point with Bader charges (13 atoms, 450 k-points): 34 s on 16 vCPUs (Intel Xeon)."]}}